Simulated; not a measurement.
{"property": "capture of carriers at a defect's level", "host": "Hf₀.₅Zr₀.₅O₂ in hafnia's polar orthorhombic form, with Hf and Zr in alternate (001) planes", "formula": "HfZrO4", "space_group": "Pc", "defect": "an interstitial O next to an interstitial O", "symbol": "O_i–O_i", "level": "(0/-1)", "series": ["Capture at the levels of O_i–O_i in Hf₀.₅Zr₀.₅O₂ in hafnia's polar orthorhombic form, with Hf and Zr in alternate (001) planes", "Capture at the (0/-1) level of O_i in Hf₀.₅Zr₀.₅O₂ in hafnia's polar orthorhombic form, with Hf and Zr in alternate (001) planes, alone and with a neighbouring defect"], "method": "Every value is calculated by DFT, and not measured, in our plane-wave PAW DFT code. Each is under its method's name: the screened hybrid HSE06; DD-r²SCAN, which is r²SCAN with a share of 1/ε∞ = 0.205 of unscreened exact exchange; the middle-range hybrid HISS; or plain r²SCAN, whose gap is too narrow. The cell has 144 sites, on r²SCAN's lattice, with one mean-value k-point and smooth cutoffs centred on 510 eV (HSE06 and HISS) and 540 eV (DD-r²SCAN and r²SCAN). Each charge's start came from a search of many sites, shapes and spins in r²SCAN and HSE06, on an earlier build. HSE06 relaxed those starts. To find two states that a downhill path joins, one charge's structure is then given the other charge and relaxed. Each method relaxed both states at those spins, and followed each along the line through the minima, with closed shells kept unpolarised. Lower electronic states were searched for at both minima's structures, and not at the other points. The points take a looser SCF tolerance than the default, which moved a test's energy by under 0.2 meV. Where the carrier leaves its orbital on the defect, the difference of the two curves is extended as a straight line. Levels have Kumagai and Oba's correction (Phys. Rev. B 89, 195205), and count from that method's own band edges. The ions beyond the cell are added, as a second vibration that a point charge displaces, to the relaxation energies, Huang–Rhys factors, light, barriers and cross-sections. Cross-sections follow Alkauskas, Yan and Van de Walle (Phys. Rev. B 90, 075202), on each method's anharmonic curves. All take HSE06's electron–phonon coupling with the bands within 26 meV of the edge, uncorrected for the cell's charge, and a point charge's Sommerfeld factor at HSE06's harmonic mean mass. That analysis is by our own code. There is no spin–orbit coupling, dispersion term, vibrational entropy or narrowing of the gap by vibrations.", "lab_check": {"result": "This kind missed most of the marks that were set before it was compared with measurements. Only its levels passed. The figures are HSE06's, mostly for Si, Ge and GaN, and no gate oxide or silicon nitride was checked.", "levels": "Passed in HSE06 and DD-r²SCAN, and missed in the other two. 55 of 57 were found, and missed by 0.13 eV on average (10% of the gap), and by up to 0.67. DD-r²SCAN's missed by 0.13, HISS's by 0.18 and r²SCAN's by 0.28. Differences within a host missed by 0.14 eV, which is 90% of their mean size, though those over 0.2 eV had the right sign in 93% of pairs. The only three in oxides (Ga₂O₃ and ZnO) were all about 0.4 eV too shallow (34 to 71% of their depth). HSE06's gaps of GaN and AlN are 8% too narrow, and the other hybrids' 5 to 16% too wide. Oxides' gaps may be further off.", "relaxation_energies": "Missed. 20 were too large by 0.17 eV on average (53% of the measured mean), as an offset and not a factor, and the other hybrids' were larger still. In GaN about 0.07 eV of that comes from how the measured ones are defined. Changes within a host were good to 28%, and those over 0.1 eV had the right sign in 96% of pairs. Ten phonon energies were 37% too low, largely as they leave out the ions beyond the cell.", "light": "Missed. All 16 energies were too low, by 0.45 eV on average (17%; DD-r²SCAN's missed by 12% and HISS's by 11%) and by up to 1.3 in ZnO, though changes over 0.2 eV within a host all had the right sign. Ten widths in GaN were within 11% on average, but their order was unreliable.", "cross_sections": "Missed badly. 30 of 44 got a value. The 16 that release under three times their relaxation energy were off by a median factor of 10, and by up to 10⁵. The other 14 were off by a median factor of about 6,000, and by up to 10¹⁰ or more, nearly all too low, as were all 7 at attractive centres.", "barriers": "Missed. The cross-sections' own had a value for only 11, which missed by 0.02 eV on average, or as much as their size. Of the 16 classical barriers on the curves, 8 were under 0.1 eV, and the rest were 0.12 to 2.3 eV. So a high barrier or a small cross-section here doesn't show that the real capture is slow."}, "known_error": "A random sample, of 69 levels of 25 defects, was repeated in HSE06 in a cell about twice as large, at one k-point. In gaps over 2 eV the levels moved by 0.3% of the gap on average, the relaxation energies by 1.5% of their mean and the barriers by 5% of theirs. In narrower gaps those were 1.3%, 7% and 27%, the last mostly in a few cases. Cross-sections typically moved under twofold, but at worst by over 10⁵ (in Ge). By the later, fuller set of those repeats, about one in nine distances between the minima, and one in seven Huang–Rhys factors, moved by 10% or more. Searching 26 crossings in all coordinates changed their barriers by about 20% of their mean, and lowered 5 by over 0.1 eV. In a small cell, VASP's HSE06 repeated 172 sums of the two relaxation energies to 0.3% of their mean in the wider gaps, and to 0.5% in the narrower. In one more it ended in another electronic state, and was 55% higher. A barrier that rests on an extended curve is rough. Searching 61 defects again, with three times the random moves, found a lower state at 7 of their 183 stable charges (4%).", "definitions": "Q is the mass-weighted distance along the straight line from the higher charge's minimum (x = 0) to the lower's (x = 1). A charge's relaxation energy is its energy at the other's structure above its own minimum. Its phonon energy is from the cell's curvature along Q about that minimum, and its Huang–Rhys factor counts the phonons in its relaxation. A barrier on the curves is the least classical energy at which the two states meet, with the carrier at its band's edge. Tunnelling or a crossing off the line can make a real activation energy far lower, and a repulsive centre's field adds to it. Marcus's is (released − λ)²/4λ, for the mean relaxation energy λ, where the two are within twofold. A capture is inverted if it releases more than the final charge's relaxation energy. Light's energies are vertical ones, between the level and that band's edge. They're given where they lie in the gap and both charges keep the carrier on the defect, and don't show that it glows. A width is at half height, for a Gaussian. It takes one vibration along the line for all those in the cell, and so is narrower than they would give wherever soft and stiff ones both take part. A cross-section is for direct capture by many phonons alone, into one final structure, and is the coefficient over √(3kT/m), with the density-of-states mass. It leaves out capture through excited or hydrogen-like states, other vibrations, Auger capture and light, so a real one can be far larger. The carrier is taken to be in its band, though many oxides trap holes by themselves. A host's atom between the sites, with an empty site beside it, has sometimes just swung aside by about 1 Å, with its bonds whole. A small v is a vacancy.", "notes_with_values_in_HSE06_unless_they_name_another_method": ["In this host HSE06 traps a hole with no defect, about 0.35 eV from its band's edge. So a defect binds one only by as much as its level is deeper than that.", "Some of these results are doubtful; see the notes after them."], "band_gap_eV": {"HSE06": 5.62, "DD-r²SCAN": 6.33, "HISS": 6.49, "r²SCAN": 4.47}, "level_above_valence_band_eV": {"HSE06": 2.83, "DD-r²SCAN": 3.04, "HISS": 3.51, "r²SCAN": 1.76}, "distance_between_the_minima_u½Å": {"HSE06": 4.0, "DD-r²SCAN": 3.98, "HISS": 3.94, "r²SCAN": 4.19}, "longest_move_of_an_atom_Å": {"HSE06": 0.4, "DD-r²SCAN": 0.4, "HISS": 0.4, "r²SCAN": 0.43}, "part_of_each_relaxation_energy_from_ions_beyond_the_cell_eV": 0.29, "states": [{"charge": 0, "net_spin_μB": 0, "structure_in_HSE06": "One O lies 0.76 Å from a 3-fold site of O, with 1 O at 1.42 Å, 2 Zr at 2.08 to 2.13 Å and 1 Hf at 2.73 Å. One O lies 0.79 Å from a 3-fold site of O, with 1 O at 1.42 Å, 2 Zr at 2.09 to 2.14 Å and 1 Hf at 2.70 Å. Those two atoms are 2.76 Å apart. Of the host's other atoms, these have drawn apart: Zr–O from 2.16 to 2.92 Å and Zr–O from 2.16 to 2.96 Å.", "relaxation_energy_eV": {"HSE06": 2.8, "DD-r²SCAN": 2.86, "HISS": 3.39, "r²SCAN": 2.02}, "phonon_energy_meV": {"HSE06": 50, "DD-r²SCAN": 51, "HISS": 55, "r²SCAN": 43}, "Huang_Rhys_factor": {"HSE06": 53.0, "DD-r²SCAN": 54.0, "HISS": 60.0, "r²SCAN": 43.0}}, {"charge": -1, "net_spin_μB": 1, "structure_in_HSE06": "One O lies between the sites, with 4 O at 2.01 to 2.54 Å, 2 Zr at 2.06 to 2.10 Å and 1 Hf at 2.31 Å. One O lies 0.78 Å from a 3-fold site of O, with 1 O at 1.42 Å, 2 Zr at 2.09 to 2.14 Å and 1 Hf at 2.69 Å. Those two atoms are 2.77 Å apart. Of the host's other atoms, these have drawn together: Hf–O from 3.28 to 2.47 Å. Of the host's other atoms, these have drawn apart: Zr–O from 2.16 to 2.91 Å and Zr–O from 2.16 to 2.82 Å.", "relaxation_is_a_rough_one_from_an_extended_curve_in": "HSE06, DD-r²SCAN, HISS and r²SCAN", "relaxation_energy_eV": {"HSE06": 3.99, "DD-r²SCAN": 4.15, "HISS": 4.49, "r²SCAN": 3.59}, "phonon_energy_meV": {"HSE06": 39, "DD-r²SCAN": 40, "HISS": 41, "r²SCAN": 35}, "Huang_Rhys_factor": {"HSE06": 98.0, "DD-r²SCAN": 100.0, "HISS": 110.0, "r²SCAN": 96.0}}], "electron_capture": {"reaction": "O_i–O_i(0) + e⁻ → O_i–O_i(-1)", "centre": "neutral", "energy_released_eV": {"HSE06": 2.79, "DD-r²SCAN": 3.29, "HISS": 2.99, "r²SCAN": 2.7}, "barrier_rests_on_an_extended_curve_in": "HSE06, DD-r²SCAN, HISS and r²SCAN", "barrier_on_the_curves_eV": {"DD-r²SCAN": 0.05, "r²SCAN": 0.06}, "Marcus's_barrier_eV": {"HSE06": 0.03, "DD-r²SCAN": 0.0, "HISS": 0.06, "r²SCAN": 0.0}, "absorbed_light_that_frees_the_carrier_eV": {"HSE06": 5.59, "DD-r²SCAN": 6.15, "HISS": 6.38}, "direct_multiphonon_cross_section_at_300_K_cm²": {"HSE06": 1.4e-17, "DD-r²SCAN": 8.5e-17, "HISS": 3.9e-18, "r²SCAN": 6.3e-17}, "its_range_among_the_hybrids_in_decades": 1.3, "in_HSE06": {"coupling_eV_per_u½Å": 0.0044, "coupling_taken_at": "O_i–O_i(-1)", "Sommerfeld_factor_at_300_K": 1.0, "coefficient_at_300_K_cm³_per_s": 1.2e-10, "cross_section_cm²": {"150 K": 7.9e-18, "450 K": 2.2e-17}, "its_activation_energy_near_300_K_eV": 0.03}}, "hole_capture": {"reaction": "O_i–O_i(-1) + h⁺ → O_i–O_i(0)", "centre": "attractive", "energy_released_eV": {"HSE06": 2.83, "DD-r²SCAN": 3.04, "HISS": 3.51, "r²SCAN": 1.76}, "barrier_on_the_curves_eV": {"HSE06": 0.0, "DD-r²SCAN": 0.01, "HISS": 0.0, "r²SCAN": 0.03}, "Marcus's_barrier_eV": {"HSE06": 0.02, "DD-r²SCAN": 0.02, "HISS": 0.01, "r²SCAN": 0.1}, "emitted_light_eV": {"DD-r²SCAN": 0.18, "HISS": 0.12}, "no_cross_section": "No usable electron–phonon coupling was obtained."}, "agreement_between_methods": {"the_level_lies": {"in the gap's upper half": "HSE06 and HISS", "in the gap's lower half": "DD-r²SCAN and r²SCAN"}, "the_lower_barrier_on_the_curves_is": {"the hole's": "HSE06 and HISS", "neither, within 0.05 eV or both too high": "DD-r²SCAN and r²SCAN"}, "the_electron's_capture_is": {"not inverted": "HSE06, DD-r²SCAN, HISS and r²SCAN"}, "the_hole's_capture_is": {"inverted": "HSE06, DD-r²SCAN and HISS", "not inverted": "r²SCAN"}, "range_of_λ_among_the_hybrids_as_percent_of_its_mean": 15}, "atoms_in_HSE06": {"orbital_that_takes_the_carrier": "By Löwdin's projections at x = 0.5 and one k-point, which can make like atoms differ, it has 41% on O4 (mostly p) and 38% on O2 (mostly p), and 2% on the half of the atoms that is furthest from the defect.", "bonds_and_near_distances_that_change_most_Å_from_0_to_-1": ["O2–O4 1.420 → 2.007", "Hf3–O4 2.947 → 2.465", "O2–Hf1 2.702 → 2.313", "O5–Zr4 3.115 → 2.940", "Zr2–O3 2.962 → 2.821", "Hf2–O3 3.034 → 2.903"], "columns": "atom | place at x = 0, in Å from the defect's middle | move to x = 1, in Å | moments at x = 0 and 1, in μB | Bader charges likewise", "nearest_atoms": ["O1 | -1.32 0.41 -0.01 | -0.06 0.05 0.01 | 0.00 0.00 | -0.73 -0.74", "O2 | 1.32 -0.41 0.01 | -0.15 -0.19 0.27 | 0.00 0.35 | -0.72 -1.10", "O3 | -1.58 -0.02 -1.34 | 0.13 0.00 0.00 | 0.00 0.00 | -0.70 -0.71", "O4 | 1.03 0.02 -1.31 | 0.25 0.20 -0.24 | 0.00 0.52 | -0.71 -1.00", "Zr1 | -2.27 -1.44 0.06 | 0.01 0.01 -0.01 | 0.00 0.00 | 2.73 2.72", "Zr2 | 0.51 1.51 0.10 | 0.06 -0.16 -0.02 | 0.00 0.00 | 2.71 2.72", "Zr3 | 3.20 -1.42 0.02 | -0.10 0.03 0.03 | 0.00 0.00 | 2.73 2.72", "O5 | 2.64 -0.46 2.00 | 0.08 -0.04 0.13 | 0.00 0.02 | -1.36 -1.36", "O6 | -0.02 0.48 2.06 | 0.00 0.03 0.08 | 0.00 0.01 | -1.35 -1.35", "O7 | -2.75 -0.43 1.94 | 0.01 0.01 0.00 | 0.00 0.00 | -1.37 -1.37", "O8 | 2.05 -2.56 -1.36 | -0.01 -0.02 0.00 | 0.00 0.00 | -1.39 -1.40", "O9 | -0.64 2.59 -1.37 | 0.03 -0.03 -0.01 | 0.00 0.00 | -1.40 -1.40", "Hf1 | 0.80 -1.34 2.50 | 0.02 0.02 -0.05 | 0.00 0.03 | 2.78 2.77", "O10 | 1.87 -2.77 1.21 | 0.01 -0.07 0.01 | 0.00 0.01 | -1.39 -1.38", "Hf2 | 0.69 -1.43 -2.77 | 0.02 0.05 0.05 | 0.00 0.00 | 2.77 2.79", "Hf3 | 3.35 1.29 -2.59 | -0.07 -0.04 0.06 | 0.00 0.01 | 2.79 2.79", "Zr4 | 3.05 -1.33 4.96 | -0.01 0.01 -0.03 | 0.00 0.00 | 2.74 2.73"]}, "curves_in_HSE06": {"columns": "x | Q in u½Å | the cell's energy in eV above its own minimum, of O_i–O_i(0) | of O_i–O_i(-1). Brackets mark a point that the curve leaves out, as one charge's electrons are changing their state there or before it, and a dash one that wasn't obtained.", "points": ["-0.66 | -2.64 | 2.577 | (5.338)", "-0.49 | -1.96 | 1.404 | (4.180)", "-0.33 | -1.33 | 0.616 | (3.405)", "-0.19 | -0.75 | 0.188 | (2.987)", "0.00 | 0.00 | 0.000 | (2.812)", "0.25 | 1.00 | 0.267 | 2.081", "0.50 | 2.00 | 0.914 | 0.876", "0.75 | 3.00 | 1.725 | 0.200", "1.00 | 4.00 | 2.518 | 0.000", "1.20 | 4.82 | 3.089 | 0.115", "1.47 | 5.89 | (3.757) | 0.571", "1.76 | 7.03 | (4.476) | 1.391", "2.05 | 8.20 | – | 2.641"]}, "host_crystal": {"primitive_cell_Å": ["0.0000 5.0511 0.0000", "-0.0077 0.0000 5.0781", "5.2654 0.0000 -0.0080"], "supercell_matrix": [[-2, 1, -1], [1, -2, -1], [-1, -2, 1]], "nearest_image_Å": 12.5, "means_over_directions_in_r²SCAN": {"optical_permittivity": 4.88, "static_permittivity": 23.6, "mean_longitudinal_optical_phonon_meV": 83}, "masses_of_one_band_and_valley_in_HSE06": {"electron": {"density_of_states": 1.8, "harmonic_mean": 1.8}, "hole": {"density_of_states": 2.5, "harmonic_mean": 1.7}}}, "notes_on_the_results": {"notes_with_values_in_HSE06_unless_they_name_another_method": ["At the other charge's structure O_i–O_i(0) has a lower electronic state than the one whose values are given: by 0.17 eV in HSE06 (net spin 0 μB), 0.29 eV in DD-r²SCAN (net spin 0 μB), 0.41 eV in HISS (net spin 0 μB) and 0.08 eV in r²SCAN (net spin 0 μB).", "This O_i–O_i(-1) lies 0.04 eV above the lowest that was found at that charge, which is no longer the defect as it's named. The level between the two charges' lowest states is at 2.79 eV from the valence band's edge.", "O_i–O_i(-1) is never the lowest charge among the forms that keep its name (a negative U), by at least 0.63 eV: 0 and -4 are equal at 2.21 eV from the valence band's edge."]}, "run_times": ["HSE06 relaxation and search for lower electronic states in our DFT code, 3 runs (146 atoms): 30 to 42 s each on one H100.", "HSE06 in our DFT code: both charges' relaxations, the points of both curves, and the searches for lower electronic states (146 atoms): 236 s on one H100.", "HSE06 relaxation of the perfect supercell, and band edges in the primitive cell, in our DFT code (144 atoms): 24 s on one H200.", "HSE06 electron–phonon couplings with the band edges in our DFT code (146 atoms): 106 s on one H100.", "DD-r²SCAN in our DFT code: both charges' relaxations, the points of both curves, and the searches for lower electronic states (146 atoms): 320 s on one H100.", "DD-r²SCAN relaxation of the perfect supercell, and band edges in the primitive cell, in our DFT code (144 atoms): 24 s on one H200.", "HISS in our DFT code: both charges' relaxations, the points of both curves, and the searches for lower electronic states (146 atoms): 306 s on one H100.", "HISS relaxation of the perfect supercell, and band edges in the primitive cell, in our DFT code (144 atoms): 34 s on one H200.", "r²SCAN in our DFT code: both charges' relaxations, the points of both curves, and the searches for lower electronic states (146 atoms): 1,076 s on 32 vCPUs (Intel Xeon 6975P-C).", "r²SCAN relaxation of the perfect supercell, and band edges in the primitive cell, in our DFT code (144 atoms): 17 s on 32 vCPUs (AMD EPYC)."]}